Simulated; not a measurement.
{"formula": "La2Ni16Ga", "space_group": "R3m", "property": "magnetic ground state among collinear orders", "method": {"name": "r²SCAN", "program": "dft", "known_error": "On metals of V to Ni other than oxides and halides in our tests, it told rightly whether a magnet has a net moment or is an antiferromagnet in 82 of 96, made strong magnets' net moments 14% too large on average, and gave moments to 13 of 22 that have no magnetic order. Its competing phases and elements may have used any of our builds. Put on one zero, their energies agreed within 0.13 meV per atom in nine of ten, but about one magnetic run in fifty ended in another state."}, "notes": ["The moments are spins alone, and a site's is that within a sphere whose radius is about 0.4 of its atom's shortest bond.", "A label such as La1 counts that element's sites, in the structure's order.", "Moments that are too large can reverse the polarisation's sign, as they do in iron.", "In our tests r²SCAN made most magnetic metals' net moments too large, a few by over half. A weak moment can be several times too large, and even a large one may not be real."], "caution": "Some of these results are doubtful; see the notes after them.", "values": {"magnetic_order": "ferromagnetic", "kind_of_order_is_decided_in_this_method": true, "net_moment_μB_per_formula_unit": 6.83, "magnetisation_T": 0.33, "site_moments_μB": {"La1": -0.09, "La2": -0.09, "Ni1": 0.41, "Ni2": 0.47, "Ni3": 0.51, "Ni4": 0.49, "Ni5": 0.56}, "spin_polarisation_at_fermi_level_percent": -59, "list_of_orders": [{"order": "parallel spins", "energy_meV_per_magnetic_atom": 0}, {"order": "no moments", "energy_meV_per_magnetic_atom": 30}]}, "structure": {"cell": {"a": 8.357, "c": 12.141}, "sites": [["La", "3a", 0, 0, 0], ["La", "3a", 0, 0, 0.3107], ["Ni", "3a", 0, 0, 0.5529], ["Ni", "9b", 0.1635, 0.8365, 0.8285], ["Ni", "9b", 0.1672, 0.8328, 0.485], ["Ni", "9b", 0.1694, 0.8306, 0.1412], ["Ni", "18c", -0.0002, 0.2893, 0.6506], ["Ga", "3a", 0, 0, 0.7444]], "relaxed_in": "r²SCAN", "starting_structure": "a calculated one from the Alexandria database"}, "ground_state": {"method": "r²SCAN", "program": "dft", "energy_above_hull_meV_per_atom": 36}, "notes_on_the_results": {"notes": ["By their coarse meshes of k-points, the list's energies can be several meV off.", "The polarisation is averaged over about 0.1 eV, and is negative since it favours the minority spin.", "This is the lowest state found from 12 collinear starts. The list's distances and energies, per Ni, are from rougher runs with fewer k-points, on the structure relaxed from parallel spins. With the two compared states relaxed and with the full k-points, the best other state lies 29 meV per Ni higher."]}}